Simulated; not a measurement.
{"formula": "Sc4Ni2PdAu", "space_group": "R-3m", "property": "plasma frequency and Fermi velocity", "method": {"name": "r²SCAN", "program": "The DFT code and BoltzTraP2 26.3.1", "known_error": "In our tests on 28 metals, its plasma frequencies missed the measured ones by 13% in the median and were mostly too high, most of all in the magnets Fe and FeSn, at 1.7 and 2.6 times the measured."}, "notes": ["BoltzTraP2 interpolated the bands from 1030 irreducible k-points. The sums over the Fermi surface are at 300 K, without spin–orbit coupling. The plasma frequency is Drude's, unscreened. All electrons are taken to have one mean free path λ, which isn't calculated. Correlations that make electrons heavier are left out.", "These are the figures of the magnetic order that is given, and can change much with that order."], "caution": "The crystal's structure or ground state is in some doubt; see the notes after the results.", "structure": {"cell": {"a": 4.6, "c": 22.563}, "sites": [["Sc", "6c", 0, 0, 0.1231], ["Sc", "6c", 0, 0, 0.3734], ["Ni", "6c", 0, 0, 0.252], ["Pd", "3a", 0, 0, 0], ["Au", "3b", 0, 0, 0.5]], "relaxed_in": "r²SCAN", "starting_structure": "a calculated one from the Alexandria database"}, "values": {"plasma_frequency_eV": 5.24, "rms_fermi_velocity_1e5_m_per_s": 5.48, "resistivity_times_mean_free_path_1e-16_ohm_m2": 10.3, "lowest_plasma_frequency_eV": 5.21, "highest_plasma_frequency_eV": 5.25, "resistivity_times_mean_free_path_along_best_axis_1e-16_ohm_m2": 10.3, "resistivity_times_mean_free_path_along_worst_axis_1e-16_ohm_m2": 10.5}, "ground_state": {"method": "r²SCAN", "program": "dft", "energy_above_hull_meV_per_atom": 34, "magnetic_order": "antiferromagnetic", "kind_of_order_is_decided_in_this_method": false}, "notes_on_the_results": {"notes": ["The plasma frequency is 5.25 eV in the ab plane and 5.21 along c, with a root mean square of 5.24. On their own k-mesh, these sums have 0.60 states per eV and atom at the Fermi level.", "The resistivity times λ is 10.3 × 10⁻¹⁶ Ω m² in the ab plane and 10.5 along c, with a harmonic mean of 10.3.", "The remaining notes are on the crystal's structure and ground state.", "The magnetic order is undecided, since the lowest states are too close to rank with confidence. Only some starts reach its moments, and DFT often gives such a metal moments that the real one lacks, so this one's may not be real."]}, "run_times": {"this_property": ["r²SCAN single point with band energies, 8 runs (8 atoms, 864 k-points, spin-polarised): from 28 s (bands at 58 k-points) to 50 s (bands at 320 k-points) on 16 vCPUs (AMD EPYC), summing to 5.3 min.", "BoltzTraP2, band interpolation and Boltzmann transport, 4 runs (8 atoms, 10 bands): from 11 s (58 irreducible k-points) to 18 s (1,030 irreducible k-points) on 4 vCPUs (AMD EPYC), summing to 55 s.", "Together these used 89 vCPU-minutes."]}}